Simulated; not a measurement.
{"formula": "CaLa2N", "space_group": "R3m", "property": "electric field gradients and quadrupole couplings", "method": {"name": "r²SCAN+rVV10", "program": "dft", "known_error": "In our tests on 74 crystals, none a known magnet or with a U, 83 quadrupole couplings lay typically 10% from the measured ones, but small ones can be far off, and in four salts with nearly degenerate d orbitals Fe's Mössbauer splittings were mostly 1.6 to 3 times too large."}, "notes": ["The gradients are for atoms at rest. Vzz is the tensor's principal value of largest size. A coupling is the size of eQVzz/h, for the isotope's tabulated quadrupole moment Q (Stone, IAEA, INDC(NDS)-0833, 2021). A site's number counts its element's sites in the structure's order.", "The gradients are those of the magnetic state, whose order, uneven filling of the orbitals or slight distortion can give a site a gradient or an asymmetry that the structure's symmetry forbids. Where it makes a site's atoms differ, the largest is given. An NQR line leaves out the hyperfine field of that order, which would split it.", "The remaining notes are on the crystal's structure and ground state.", "r²SCAN+rVV10 can give a metal moments that are too large, or that the real one lacks, and can choose the wrong order."], "caution": "Some of these results are doubtful; see the notes after them.", "values": {"sites": {"Ca": {"Vzz_1e21_V_per_m2": -1.47, "asymmetry": 0.0, "isotope": "43Ca", "quadrupole_coupling_size_MHz": 1.45, "highest_NQR_line_MHz": 0.311}, "La1": {"Vzz_1e21_V_per_m2": -3.81, "asymmetry": 0.0, "isotope": "139La", "quadrupole_coupling_size_MHz": 19.0, "highest_NQR_line_MHz": 4.07}, "La2": {"Vzz_1e21_V_per_m2": null}, "N": {"Vzz_1e21_V_per_m2": 0.07, "asymmetry": 0.0, "Vzz_axis": "along c", "isotope": "14N", "quadrupole_coupling_size_MHz": 0.036, "highest_NQR_line_MHz": 0.027}}}, "structure": {"cell": {"a": 3.759, "c": 29.294}, "sites": [["Ca", "3a", 0, 0, 0], ["La", "3a", 0, 0, 0.2152], ["La", "3a", 0, 0, 0.4526], ["N", "3a", 0, 0, 0.8337]], "relaxed_in": "r²SCAN+rVV10", "starting_structure": "a calculated one from the Alexandria database"}, "ground_state": {"method": "r²SCAN+rVV10", "program": "dft", "energy_above_hull_meV_per_atom": 40, "magnetic_order": "ferromagnetic"}, "notes_on_the_results": {"notes": ["In 10²¹ V/m², Vzz comes out as −2.19 (asymmetry 0.00) at La2. That isn't given as a value, since it changes much with the k-points.", "At N, a coarser mesh of k-points changes the gradient by 55%.", "By Löwdin's projections, N's p orbital along the axis of Vzz holds 1.36 electrons, and the two across it 1.35 each on average. These counts move charge from anions to cations, so they compare only between sites with like neighbours, and to about 0.03 electron. In our tests an imbalance of under 0.2 electron followed the gradient poorly.", "At Ca and La1, a coarser mesh of k-points may change the gradient by up to a quarter, or by 0.04 × 10²¹ V/m² where it is small."]}, "run_times": {"this_property": ["r²SCAN+rVV10 single point with electric field gradients, 2 runs (4 atoms, spin-polarised): 1.9 min (10,800 k-points) and 3.3 min (4,624 k-points) on 16 vCPUs.", "r²SCAN+rVV10 single point (4 atoms, 2,646 k-points, spin-polarised): 1.8 min on 16 vCPUs (Intel Xeon).", "Together these used 1.9 vCPU-hours."]}}